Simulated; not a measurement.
{"formula": "ZnSc2S4", "space_group": "Fd-3m", "property": "point defect", "of": {"defect": "S on Zn's site"}, "method": {"name": "r²SCAN supercell at one k-point, searched from several starting structures in PBEsol, corrected for its size, and set against HSE06's band edges", "program": "VASP 6.6.1, with our DFT code for the band edges and the permittivity, and pydefect 0.10.1 for the correction", "known_error": "This sort of defect wasn't checked systematically, but donors' levels deeper than 0.1 eV were 0.4 eV from measured ones on average, and anion vacancies' 0.6 eV; formation energies were 0.5 eV off for Schottky and Frenkel pairs, nearly all in halides, and a like calculation of neutral oxygen vacancies was 0.8 eV off."}, "caution": "Some of these results are doubtful; see the notes after them.", "values": {"host_band_gap_eV": 1.57, "stable_charges": [2, 1, 0], "further_charges_may_be_stable": true, "transition_levels": [{"charges": "+2/+1", "above_valence_band_eV": 0.19, "below_conduction_band_eV": 1.38}, {"charges": "+1/0", "above_valence_band_eV": 0.42, "below_conduction_band_eV": 1.15}], "formation_energy_with_fermi_level_at_valence_band_top_eV": {"+2": 1.25, "+1": 1.43, "0": 1.85}, "formation_energy_with_fermi_level_in_mid_gap_eV": 1.85, "growth_for_these_energies": {"favours_the_defect": "most", "chemical_potentials_from_elements_at_0_K_eV": {"S": 0.0, "Zn": -1.96}, "in_equilibrium_with": ["elemental S", "solid ZnS from the Materials Project"]}, "opposite_growth": {"chemical_potentials_from_elements_at_0_K_eV": {"S": -1.92, "Zn": -0.05}, "in_equilibrium_with": ["solid Sc₂S₃ from the Materials Project", "solid ZnS from the Materials Project", "solid Sc₃S₄ (structure by analogy)"], "adds_to_formation_energy_eV": 3.83}, "unpaired_electrons": {"+2": 0, "+1": 1, "0": 0}, "capture_of_a_carrier": {"charge_before": 1, "captures": "electron", "zero_phonon_line_eV": 1.15, "relaxation_energy_eV": 0.59, "mean_phonon_energy_meV": 26, "huang_rhys_factor": 22.8, "classical_barrier_to_nonradiative_capture_eV": 0.14, "emission_peak_if_radiative_eV": 0.56, "emission_width_at_300_K_eV": 0.43}}, "structure": {"origin_choice": 2, "cell": {"a": 10.491}, "sites": [["Zn", "8a", 0.125, 0.125, 0.125], ["Sc", "16d", 0.5, 0.5, 0.5], ["S", "32e", 0.2545, 0.2545, 0.2545]], "relaxed_in": "r²SCAN", "starting_structure": "a calculated one from the Materials Project"}, "ground_state": {"method": "r²SCAN", "program": "our DFT code", "energy_above_hull_meV_per_atom": 3, "magnetic_order": "none"}, "notes_on_the_results": {"notes": ["Charges from +4 to 0 were calculated, in a supercell of 56 atoms whose images lie 10.5 Å apart. There, at one mean-value k-point, away from Γ, VASP relaxed 16 defect structures with PBEsol, and then, with r²SCAN, the best at each charge that the defect held. A relaxation stops, often at its first step in the second functional, once it is predicted to gain under 4 meV more in the first or 8 meV in the second, and that gain is counted. One that runs out of steps may have up to 50 meV left. The size correction (after Kumagai and Oba) uses a static permittivity of 15.4.", "Aligned by the mean electrostatic potential, HSE06's valence-band top lies 0.35 eV below r²SCAN's, and its conduction-band bottom 0.28 eV above r²SCAN's, whose gap is 0.94 eV with the supercell's settings. Unless it is said below, a deep level stays put while those edges move, so its depth changes by that edge's shift.", "At a charge of +2, it has 4 S at 1.99 to 2.53 Å, where Zn had 4 S at 2.35 Å. At a charge of +1, with one unpaired electron and 37% of the atoms' spin on one S, it has 2 S at 2.06 to 2.11 Å, where Zn had 4 S at 2.35 Å (of which 2 S are now 2.67 to 2.91 Å away), and lies 0.5 Å off the site. At a charge of 0, it has 3 S at 2.20 to 2.33 Å, where Zn had 4 S at 2.35 Å (of which 1 S is now 3.31 Å away), and lies 0.8 Å off the site.", "These energies put the crystal 3 meV per atom above its competing phases of other formulas, which is within the functional's error, so it is taken as level with them, which narrows the chemical potentials' range or fixes them.", "At a charge of +1 the defect can capture an electron from the conduction-band bottom, which frees 1.15 eV. The atoms then move, by 7.3 amu^½ Å in mass-weighted distance, and give 0.59 eV to phonons, so the emission peaks at 0.56 eV. Of that relaxation, 0.13 eV is the correction for the cell's size, mostly for the ions' polarisation beyond it. The motion and its forces are only those within the cell. By the forces that set off that motion, the phonons' mean energy is 26 meV, and so the Huang–Rhys factor is 23. That makes the band 0.29 eV wide at half its height in the cold, and 0.43 eV at 300 K. The two states' parabolas cross 0.14 eV up, which is the classical barrier to capture without light. Any error in HSE06's gap passes into these energies. Stiff modes rule the phonons' mean energy, so the Huang–Rhys factor is a lower bound. In our tests in GaN, this method's emission peaks were 0.15 to 0.9 eV too low.", "No run was made at a negative charge, since the search stops where PBEsol shows no level of the defect's own for more electrons, so such a state isn't ruled out. That near the valence-band top, and at so high a charge, (+2/+1) may not lie in the gap at all, given the error of the correction for the cell's size.", "The level (+2/+1) lies inside r²SCAN's own valence band, and would leave the gap if it moved with that edge to HSE06's. The charge +1 is stable by only 0.12 eV, which is within this method's error, so it may not be stable at all. Only the nearest neighbours are listed, so longer bonds may be left out.", "The remaining notes are on the crystal's structure and ground state.", "Learned potentials relaxed some other structures of this formula and put them higher, and DFT didn't calculate them, so one may still be lower.", "At its size, the gap in r²SCAN is typically 20 to 40% too narrow, by our tests, and can be under half the real one."]}, "run_times": {"this_property": ["Our DFT code, r²SCAN single point (14 atoms, 3×3×3 k-mesh): 7 s on 4 vCPUs (AMD EPYC).", "Our DFT code, HSE06 single point (14 atoms, 4×4×4 k-mesh): 33 s on 16 vCPUs (AMD EPYC).", "Our DFT code, r²SCAN single point with band energies (14 atoms, 4×4×4 k-mesh, bands at 4 k-points): 10 s on 4 vCPUs (AMD EPYC).", "Our DFT code, r²SCAN DFPT Γ-point phonons, permittivity and Born charges with their ground state (14 atoms, 5×5×5 k-mesh, further k-points of its own for the field's response): 49 s on 16 vCPUs (AMD EPYC).", "pydefect, finite-size charge corrections, 15 runs: 2 to 4 s each on 4 vCPUs (Intel Xeon), summing to 40 s.", "Its runs, timed or not, include those on the perfect crystal, and any on an element, but not those behind its hull of competing phases."]}}